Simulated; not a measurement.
{"formula": "Co2Ru2Ir5", "space_group": "P-1", "property": "plasma frequency and Fermi velocity", "method": {"name": "r²SCAN", "program": "The DFT code and BoltzTraP2 26.3.1", "known_error": "In our tests on 28 metals, its plasma frequencies missed the measured ones by 13% in the median and were mostly too high, most of all in the magnets Fe and FeSn, at 1.7 and 2.6 times the measured."}, "notes": ["The sums over the Fermi surface are at 300 K, without spin–orbit coupling. The plasma frequency is Drude's, unscreened. All electrons are taken to have one mean free path λ, which isn't calculated. Correlations that make electrons heavier are left out.", "These are the figures of the magnetic order that is given, and can change much with that order.", "The remaining notes are on the crystal's structure and ground state.", "r²SCAN puts the magnetic metals Cr, Fe and Co too low in energy beside many of their compounds, so one that has been made can seem unstable, most of all where that element is among its competing phases.", "r²SCAN can give a metal moments that are too large, or that the real one lacks, and can choose the wrong order."], "caution": "Some of these results are doubtful; see the notes after them.", "structure": {"cell": {"a": 4.608, "b": 4.607, "c": 7.055, "alpha": 71.17, "beta": 71.26, "gamma": 60.05}, "sites": [["Co", "2i", 0.2182, 0.5561, 0.3341], ["Ru", "2i", 0.3349, 0.3345, 0.0018], ["Ir", "1a", 0, 0, 0], ["Ir", "2i", 0.1094, 0.7739, 0.6684], ["Ir", "2i", 0.4433, 0.1121, 0.6672]], "relaxed_in": "r²SCAN", "starting_structure": "a calculated one from the Alexandria database"}, "values": {"plasma_frequency_eV": 3.58, "rms_fermi_velocity_1e5_m_per_s": 2.5, "resistivity_times_mean_free_path_1e-16_ohm_m2": 10.4, "lowest_plasma_frequency_eV": 2.96, "highest_plasma_frequency_eV": 3.96, "resistivity_times_mean_free_path_along_best_axis_1e-16_ohm_m2": 8.85, "resistivity_times_mean_free_path_along_worst_axis_1e-16_ohm_m2": 14.3}, "ground_state": {"method": "r²SCAN", "program": "dft", "energy_above_hull_meV_per_atom": 79, "magnetic_order": "antiferromagnetic"}, "notes_on_the_results": {"notes": ["The plasma frequency is 3.96 eV at 21° from the normal to the ac plane, 3.75 at 10° from a and 2.96 at 8° from the normal to the ab plane, with a root mean square of 3.58. On their own k-mesh, these sums have 1.05 states per eV and atom at the Fermi level.", "The resistivity times λ is 8.85 × 10⁻¹⁶ Ω m² at 19° from [1−10], 9.56 at 12° from a and 14.3 at 9° from the normal to the ab plane, with a harmonic mean of 10.4.", "These figures aren't quite converged: between the two densest k-meshes that were used, the lowest, the middle and the highest plasma frequency differ by 0.15, 0.18 and 0.16 eV, and their root mean square by 5%.", "A check of the slopes at some points suggests that the interpolation makes the plasma frequency about 5% too low."]}, "run_times": {"this_property": ["r²SCAN single point with band energies, 56 runs (18 atoms, 396 k-points, spin-polarised): from 84 s (bands at 326 k-points) to 6.8 min (bands at 301 k-points) on 16 vCPUs, summing to 2.9 h.", "BoltzTraP2, band interpolation and Boltzmann transport, 3 runs (18 atoms): from 6 s (32 bands, 152 irreducible k-points) to 11 s (32 bands, 1,204 irreducible k-points) on 4 vCPUs (Intel Xeon), summing to 25 s.", "BoltzTraP2, band interpolation and Boltzmann transport, 2 runs (18 atoms, 34 bands): 46 s (3,916 irreducible k-points) and 9.1 min (10,826 irreducible k-points) on 32 vCPUs (AMD EPYC).", "Together these used 51 vCPU-hours."]}}